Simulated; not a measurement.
{"formula": "BaCu2As2", "space_group": "I4/mmm", "property": "orbital make-up of the electronic states", "method": {"name": "r²SCAN, with Löwdin's projections of the states", "program": "our DFT code", "known_error": "In our tests on 61 crystals, our DFT code and VASP agreed within 0.05 eV on a centre and 1 point on a share nine times in ten, but another choice of orbitals often changes a share by 10 to 60% of itself, and typically moves a centre by 0.1 eV, or by 0.3 for an early metal's d and 0.7 for a metal's p."}, "notes": ["Our DFT code projects the states on free atoms' orbitals, made orthogonal by Löwdin's method, and our own script averages over energy, so counts and shares are approximate.", "A shell's centre is the mean energy of the middle 80% of its filled states, over all its element's atoms, and its marks are the means around their 10% and 90% points. Its count includes its share of the bonds, so a formally empty shell has one too.", "Energies are from the Fermi level, and states are counted down to −12 eV, or −17 for Ba 5p, As 4s and As 4p. A shell may have gaps between its marks, so its centre is a mean and needn't be a level. Weight in a distant band can pull a mark far out, and the centre too.", "Densities of states are of both spins, and are converged to about 5%, except beside narrow peaks and in dips. Those at the Fermi level are averaged over about 0.1 eV, so beside a steep edge they take in its tail.", "The rest of the states lies in shells that aren't named, such as most elements' outer s, or in no orbital, as between the atoms. Most metals' empty p shells aren't projected on, so their neighbours' counts and shares take in part of that weight.", "The empty d shell of Ba is projected on for the shares, and not for the counts.", "The d shell of Ba is wide enough to take in part of the neighbours' states, so its weight at the Fermi level can be too high.", "These states are calculated without spin–orbit coupling, which would split Ba 5p."], "caution": "The crystal's structure or ground state is in some doubt; see the notes after the results.", "structure": {"cell": {"a": 4.186, "c": 11.878}, "sites": [["Ba", "2a", 0, 0, 0], ["Cu", "4d", 0, 0.5, 0.25], ["As", "4e", 0, 0, 0.3571]], "relaxed_in": "r²SCAN", "starting_structure": "a calculated one from the Materials Project"}, "values": {"filled_shells": {"Ba 5p": {"electrons_per_atom": 6.0, "centre_eV": -13.52, "lower_mark_eV": -13.9, "upper_mark_eV": -12.4}, "Cu 3d": {"electrons_per_atom": 9.7, "centre_eV": -3.14, "lower_mark_eV": -4.2, "upper_mark_eV": -1.8}, "As 4s": {"electrons_per_atom": 1.8, "centre_eV": -10.97, "lower_mark_eV": -12.3, "upper_mark_eV": -6.4}, "As 4p": {"electrons_per_atom": 4.3, "centre_eV": -3.01, "lower_mark_eV": -5.2, "upper_mark_eV": -0.6}}, "states_at_the_fermi_level_per_eV_per_atom": 0.48, "mean_states_per_eV_per_atom_in_ranges_from_the_fermi_level": {"−1.5 to 0 eV": 0.56, "−0.3 to 0 eV": 0.46, "0 to 0.3 eV": 0.47, "0 to 1.5 eV": 0.28}, "shares_at_the_fermi_level_percent": {"As 4p": 59, "Cu 3d": 20, "Ba 5d": 13, "As 4s": 2, "the rest": 6}, "states_at_the_fermi_level_per_eV_per_atom_of_its_element": {"Ba 5d": 0.32, "Cu 3d": 0.24, "As 4s": 0.021, "As 4p": 0.71}}, "ground_state": {"method": "r²SCAN", "program": "our DFT code", "energy_above_hull_meV_per_atom": 8, "magnetic_order": "none"}, "notes_on_the_results": {"notes": ["Within 1.5 eV of the Fermi level the density of states, per eV and atom and averaged over about 0.1 eV, is highest (0.64) at −1.10 eV. Within 1.5 eV of the Fermi level it is lowest (0.12) at the upper end of that range.", "The remaining notes are on the crystal's structure and ground state.", "Learned potentials relaxed some other structures of this formula and put them higher, and DFT didn't calculate them, so one may still be lower."]}, "run_times": {"this_property": ["Our DFT code, r²SCAN single point with density of states, 2 runs (5 atoms, 9×9×9 k-mesh, 17×17×17 k-mesh for the density of states): 15 to 19 s each on 16 vCPUs (AMD EPYC).", "Of these, the runs added for the analysis of the shells used 4.0 vCPU-minutes.", "Of these, the runs added for the analysis of the Fermi level used 5.1 vCPU-minutes."]}}